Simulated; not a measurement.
{"formula": "LaAl3", "space_group": "P6_3/mmc", "property": "relaxed structure and ground state", "method": {"name": "PBEsol", "program": "VASP 6.6.1", "in_general": "The crystal is relaxed with density functional theory in VASP, a plane-wave PAW code, using PBEsol, a GGA functional, with spin. DFT starts from a learned potential's guess (PET-MAD or PET-OMat) where that lies near the starting structure, and from the starting structure too where the guess goes far. A few collinear magnetic orders are tried wherever a moment survives, and the relaxation keeps the starting symmetry unless such an order lowers it. All this is at 0 K, for perfectly ordered crystals, without zero-point energy, spin–orbit coupling, a Hubbard U or long-range dispersion forces. VASP gives the energies, forces and stresses, and our own optimiser moves the atoms and the cell, with the stress corrected for the finite cutoff."}, "structure": {"cell": {"a": 6.61, "c": 4.585}, "sites": [["La", "2c", "1/3", "2/3", 0.25], ["Al", "6h", 0.8604, 0.7208, 0.25]], "relaxed_in": "PBEsol", "starting_structure": "a calculated one from the Materials Project", "before_relaxation": {"space_group": "P6_3/mmc", "cell": {"a": 6.695, "c": 4.622}, "sites": [["La", "2c", "1/3", "2/3", 0.25], ["Al", "6h", 0.8645, 0.729, 0.25]]}}, "values": {"volume_Å3_per_atom": 21.68, "density_g_per_cm3": 4.21, "formation_energy_eV_per_atom": -0.441, "band_gap_eV": 0.0, "magnetic_order": "none"}, "notes_on_the_results": {"notes": ["Relaxed LaAl₃: space group P6_3/mmc, 8 atoms in the primitive cell, 21.68 Å³ per atom, 4.21 g/cm³", "Neighbours: La has 12 Al (6 at 3.19 and 6 at 3.32 Å) [distorted anticuboctahedron]. Al has 6 Al (2 at 2.77 and 4 at 2.79 Å) and 4 La (2 at 3.19 and 2 at 3.32 Å).", "Formation energy: −0.441 eV per atom, from double hcp La (space group P6_3/mmc) and fcc Al (space group Fm-3m).", "Magnetism: no moments survive from a start with parallel spins.", "Band gap (PBEsol): none, so it is a metal. The density of states at the Fermi level, averaged over about 0.1 eV, is 0.38 per eV per atom."]}, "run_times": {"this_calculation": ["VASP, PBEsol single point, 2 runs (8 atoms): 20 s (36 k-points, spin-polarised, light settings) and 22 s (324 k-points) on 16 vCPUs.", "The learned potential PET-OMat, finite-difference Hessian to precondition DFT's relaxation, 2 runs (8 atoms): 8 to 9 s each on 4 vCPUs (AMD EPYC).", "VASP, PBEsol relaxation, 2 runs (8 atoms): 60 s (324 k-points, 4 steps) and 75 s (175 k-points, 5 steps) on 16 vCPUs.", "VASP, PBEsol single point with band energies (8 atoms, 324 k-points, bands at 78 k-points): 38 s on 16 vCPUs (AMD EPYC).", "Together these used 58 vCPU-minutes."]}}